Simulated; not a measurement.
{"formula": "GaGeS3", "space_group": "C2/m", "property": "effective masses", "method": {"name": "r²SCAN+rVV10 without spin–orbit coupling or phonons, as the bare bands' conductivity masses, averaged over each edge's carriers at 300 K", "program": "The DFT code and BoltzTraP2 26.3.1", "known_error": "In our tests against HSE06 with spin–orbit coupling, r²SCAN's mean masses were 8% off for the electrons of 12 semiconductors and 13% off for the holes of nine, which were mostly too light."}, "notes": ["A carrier's mass is the harmonic mean over directions.", "The distance to the next band is the least at one k-point, among the states within 0.1 eV of the edge.", "Coordinates of k are in the reciprocal axes of the conventional cell.", "The remaining notes are on the crystal's structure and ground state.", "The gap in r²SCAN+rVV10 is typically 20 to 30% too narrow, by our tests."], "values": {"electron_mass_mₑ": 0.43, "electron_masses_by_direction_mₑ": {"along b": 0.21, "at 22° from [101]": 0.65, "at 2° from [10−1]": 1.6}, "electron_density_of_states_mass_mₑ": 0.69, "effective_density_of_conduction_states_at_300_K_per_cm3": 1.5e+19, "conduction_bottom_at": "Γ", "distance_to_the_next_conduction_band_eV": 0.56, "hole_mass_mₑ": 0.86, "hole_masses_by_direction_mₑ": {"along b": 0.65, "along a": 0.67, "normal to the ab plane": 2.1}, "hole_density_of_states_mass_mₑ": 1.4, "effective_density_of_valence_states_at_300_K_per_cm3": 4.1e+19, "valence_top_at": "near k = (0, 0.16, 0)", "distance_to_the_next_valence_band_eV": 0.66}, "structure": {"cell": {"a": 13.516, "b": 3.467, "c": 9.367, "beta": 98.16}, "sites": [["Ga", "4i", 0.0811, 0, 0.4607], ["Ge", "4i", 0.4115, 0, 0.2037], ["S", "4i", 0.1338, 0, 0.9404], ["S", "4i", 0.3232, 0, 0.3893], ["S", "4i", 0.4231, 0, 0.7263]], "relaxed_in": "r²SCAN+rVV10", "starting_structure": "a calculated one from the Alexandria database"}, "ground_state": {"method": "r²SCAN+rVV10", "program": "dft", "energy_above_hull_meV_per_atom": 103, "magnetic_order": "none"}, "run_times": {"this_property": ["r²SCAN+rVV10 single point with band energies, 5 runs (10 atoms, 60 k-points): from 9 s (bands at 69 k-points) to 11 s (bands at 320 k-points) on 16 vCPUs (AMD EPYC), summing to 50 s.", "BoltzTraP2, band interpolation and Boltzmann transport (10 atoms, 3 bands, 589 irreducible k-points): 7 s on 4 vCPUs (AMD EPYC).", "Together these used 14 vCPU-minutes."]}}